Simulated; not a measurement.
{"formula": "C", "crystal": "diamond", "space_group": "Fd-3m", "property": "how much a point defect lowers the lattice thermal conductivity", "of": {"defect": "Na between the atoms", "charge": -1, "unpaired_electrons": 0, "masses_amu": {"Na": 23.0}, "1e20_per_cm3_as_percent_of_the_atoms": 0.056}, "series": ["Defects between the atoms in diamond, at a charge of −1, as scatterers of heat", "Na between the atoms in diamond, at each charge, as a scatterer of heat", "Na between the atoms in different crystals, at a charge of −1, as a scatterer of heat"], "method": {"programs": "VASP 6.6.1 for the forces, phono3py 4.13 for three-phonon scattering and the Boltzmann equation, FourPhonon 1.3 for four-phonon scattering, and our own scripts for the sum over the three lowest branches, isotope scattering (by Tamura's formula), relaxations, force constants and T-matrix", "steps": ["The defect's spin and starting structure were taken from a separate search of ours in VASP, among several structures. ", "It was relaxed in r²SCAN in supercells of 64 and 216 sites, and from r²SCAN's structure in HSE06 and in PBEsol in 64, each at that method's own lattice constants, in a uniform background charge. Since one k-point can distort a defect in the small supercell, r²SCAN relaxed it there with 4 symmetric ones, and the force that one alone then leaves was taken out of the other two methods' relaxations. Its distances and stretching constants are given for the large supercell in r²SCAN, and for the small one in the other two.", "In each of those, force constants were calculated for the guest and its first neighbours, and for any far-moved or spin-bearing atoms and their neighbours, by moves of ±0.02 Å, with symmetry used for equivalent atoms. HSE06 and PBEsol take the change from the small supercell to the large one from r²SCAN. Further out, to about 7 Å, the change in the force constants comes from the defect's strain and the pure crystal's third-order constants.", "Each phonon's rate of scattering is the T-matrix's, which holds to all orders for one defect in an endless crystal (after Mingo and others, 2010). It's averaged over the defect's orientations, multiplied by the concentration, and added to the phonon's other rates. A rate that is given for a frequency is a weighted mean over the phonons within about 12% of it, each scaled to it as the fourth power (or within about 20% and as the square, for the pure crystal's). So near a sharp resonance it can be far from the rate at that very frequency. Mass and bonds interfere, so their separate parts don't add up to the whole. A resonance here is a frequency at which one scattering channel's phase shift rises through an odd multiple of π/2, where that channel scatters as strongly as it can. It may be sharp or very broad, and is counted only if the shift goes on by at least 0.1π before it falls back. The shifts are found with the crystal's spectrum smoothed over about 0.2% of its highest frequency, so a resonance that needs a sharper feature of that spectrum, such as a flat band's edge, isn't counted. In 200 tests on coarser grids of frequencies and wavevectors, 96% gave the same result within 3%. In the others the lowest resonance moved by up to 60%, or was found on only one grid.", "The pure crystal was relaxed in each method, at 0 K and with no thermal expansion. HSE06's was relaxed in r²SCAN with the hybrid's change in the forces and stress added, as found in a supercell of 64 atoms.", "Its harmonic force constants come from moving each atom by ±0.02 Å, in r²SCAN in a supercell of 216 atoms. HSE06's and PBEsol's are those, plus the method's own difference from r²SCAN in 64 atoms. Each supercell has one k-point, away from Γ, and a cutoff of 420 eV.", "Its third- and fourth-order constants were fitted to the forces in small, randomly shaken supercells, in r²SCAN and in PBEsol. HSE06 has no fit of its own. It takes r²SCAN's, with the third order multiplied by 1.06, the ratio of the two methods' cubic forces in one shaken supercell.", "The conductivity is the lattice's alone, with three-phonon, four-phonon and natural isotope scattering, and is a mean over directions unless one is named. Relaxation times were summed over a mesh of 29,791 wavevectors, except in the three lowest branches, which our own script summed over 6,000 distinct ones that crowd towards Γ. There the three- and four-phonon rates are interpolated, with the three-phonon ones near Γ calculated on meshes two and four times as fine. For longer waves than were calculated, both are taken to fall as the square of the frequency. What the full solution of the Boltzmann equation adds to the relaxation times' result was taken from a mesh of 9,261 wavevectors, and the tunnelling between branches was added."], "known_error": "This method missed our pass mark against measurements at 300 K. For 11 impurities that give few free carriers, r²SCAN's added thermal resistivity is typically off by a factor of 1.6, either way, where the mark was 1.5. The worst three are off by 2.5 to 3, and the conductivity itself typically by 22%. Of 21 pairs of their samples that differ clearly, 15 are in the right order. A twelfth impurity gave no result. No interstitial is in that check. It's much worse for dopants that give free carriers. For five in Si, 3C-SiC and GaN, the measured added resistivity is typically four times r²SCAN's, and can be far more, probably because the carriers' own scattering is left out. So these values aren't those of a crystal with that many free carriers. The change in the force constants is cut off beyond the nearest atoms, in every method alike. Against r²SCAN's own forces for a frozen sound wave, on ten dopants, that put the bonds' part of the scattering off by about 10% in the middle of the acoustic band, and by a typical factor of 1.5 (2.7 at worst) at the lowest frequencies tested, either way. Against published calculations of 12 defects, r²SCAN's added resistivity is within 40% for nine. For three shallow dopants it's about two to four times smaller than theirs, which we haven't explained."}, "structure": {"host": {"sites_in_r²SCAN": [["C", "8a", 0.125, 0.125, 0.125]], "origin_choice": 2, "starting_structure": "a measured one from the Crystallography Open Database"}, "the_guest's_place_in_r²SCAN_as_fractions_of_the_cell": [0.699, 0.136, 0.136], "nearby_atoms_in_r²SCAN_in_Å_from_the_guest_with_x_along_a_and_y_in_the_plane_of_a_and_b": [["Na", 0.0, 0.0, 0.0], ["C", 0.44, 1.19, 1.19], ["C", 0.81, -1.09, -1.09], ["C", -1.23, -0.97, 0.92], ["C", -1.23, 0.92, -0.97], ["C", 1.81, -0.29, -0.29], ["C", -0.3, 0.06, 1.89], ["C", -0.3, 1.89, 0.06], ["C", -0.25, -1.93, -0.06], ["C", -0.25, -0.07, -1.93], ["C", -2.09, -0.03, -0.03]]}, "notes": {"on all the methods": ["These values are for this defect alone, spread at random, with no clusters or precipitates. The higher concentrations may be far more than the crystal can dissolve.", "A charged defect comes with free carriers or with other defects that balance its charge, and their own scattering is left out, as is any heat that carriers conduct. For a shallow dopant, the free carriers can scatter more than the dopant does.", "Spin–orbit coupling is left out.", "In r²SCAN, the added resistivity at 1e20 per cm³ changes by 1.1% without the finest mesh of wavevectors, by relaxation times.", "In the small supercell, one k-point leaves a force of up to 0.32 eV/Å in r²SCAN on the structure that was relaxed with several. So the defect feels its periodic images strongly there, and the other methods' differences from r²SCAN are less sure.", "The pure crystal's own force constants and scattering rates were calculated once beforehand, in 65 core-hours, which the runs below leave out.", "VASP prints its BRMIX warning once in a charged cell's first, rough run, since that starts from neutral atoms' density. That one is harmless."]}, "run_times": ["r²SCAN relaxation in VASP (65 atoms): 325 s on 32 vCPUs (AMD EPYC).", "r²SCAN relaxation in VASP, 2 runs (65 to 217 atoms): 99 to 925 s each on 16 vCPUs (AMD EPYC, Intel Xeon).", "r²SCAN force constants in VASP, 6 runs (65 to 217 atoms): 838 to 3,188 s each on 16 vCPUs (AMD EPYC, Intel Xeon).", "the change in the force constants, and the supercell's stability, 4 runs: 1 to 2 s each on 4 vCPUs (AMD EPYC, Intel Xeon).", "the T-matrix, and the Boltzmann equation in phono3py, 3 runs: 269 to 403 s each on 16 vCPUs (AMD EPYC, Intel Xeon).", "the scattering's phase shifts, for any resonances, 3 runs: 84 to 92 s each on 16 vCPUs (AMD EPYC, Intel Xeon).", "HSE06 relaxation in VASP (65 atoms): 229 s on 16 vCPUs (Intel Xeon).", "HSE06 force constants in VASP (65 atoms): 2,166 s on 16 vCPUs (AMD EPYC).", "PBEsol relaxation in VASP (65 atoms): 53 s on 16 vCPUs (AMD EPYC).", "PBEsol force constants in VASP (65 atoms): 399 s on 16 vCPUs (Intel Xeon)."]}